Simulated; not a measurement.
{"series": "Core levels after adsorption of RuCp2 on the metals, nitrides and oxides that meet in selective deposition", "what_changes": "the surface", "about": "These values are gathered from the members' own records, and the series may have further members that aren't given here. A pair of members is compared in the methods that have both. The methods disagree on it if two put it in opposite orders, each by more than any stated margin, and it's otherwise too close to tell if one is within that margin. Signs are counted likewise. A percentage is null where the mean size is within the margin. Agreement between methods doesn't show that they're right.", "quantities": [{"quantity": "Ru 3d5/2 binding energy from the Fermi level, in eV", "methods_and_checks": ["Plane-wave PAW DFT in VASP 6.6.1, as the difference of total energies with and without a core hole, corrected on a surface for the hole's periodic images. Each functional takes the same structure, which r²SCAN+rVV10 in our DFT code relaxed, mostly from a learned potential's proposal. Each element's binding energies are tied to one measured line, so the functionals' agreement on their size shows little, and it's their changes between members that test them. The runs have a frozen core, and on our test molecules r²SCAN's 2p shifts of Al, Si, P and S were on average 6 to 7% larger than all-electron PySCF's, by up to 0.6 eV, and some metals' were off by as large a share or more. A small shift whose initial- and final-state parts nearly cancel can be off by a larger one. A member with unlike atoms of an element gives the sort that its note names. Unless the quantity names an element, that atom can be of another element from one member to the next, as the one that binds comes first. Outside metals each face has its own zero, its vacuum level, so a change of binding energy between faces includes that of their potentials, and spectra wouldn't show it as it stands. Members can differ in their site and coverage, and their own records have the known errors."], "members": [{"member": "bare Co(0001)", "note": "3d5/2 of Ru in RuCp2, bonded to 6 C, and to 4 Co of the surface; its own record has a doubt; its sort is unchecked against measurements", "r²SCAN": 279.66, "RPBE": 279.66, "PBEsol": 279.66}, {"member": "bare Ru(0001)", "note": "3d5/2 of Ru in RuCp2, bonded to H and 6 C, and to 3 Ru of the surface; its own record has a doubt; its sort is unchecked against measurements", "r²SCAN": 279.91, "RPBE": 279.88, "PBEsol": 279.88}, {"member": "Ru(0001), with a quarter layer of O in hcp hollows (2×2)", "note": "3d5/2 of Ru in RuCp2, bonded to 10 C; its sort is unchecked against measurements", "r²SCAN": 280.23, "RPBE": 280.21, "PBEsol": 280.1}, {"member": "bare Mo(110)", "note": "3d5/2 of Ru in RuCp2, bonded to 6 C, and to 4 Mo of the surface; its own record has a doubt; its sort is unchecked against measurements", "r²SCAN": 279.77, "RPBE": 279.76, "PBEsol": 279.75}, {"member": "bare W(110)", "note": "3d5/2 of Ru in RuCp2, bonded to 6 C, and to 4 W of the surface; its own record has a doubt; its sort is unchecked against measurements", "r²SCAN": 279.81, "RPBE": 279.8, "PBEsol": 279.79}], "agreement": {"margin": 0.1, "all methods": {"on_each_member's_sign": {"agree": 5, "disagree": 0}, "on_each_pair's_order": {"agree": 7, "disagree": 0, "too_close_to_tell": 3}}, "RPBE against r²SCAN": {"on_each_member's_sign": {"agree": 5, "disagree": 0}, "on_each_pair's_order": {"agree": 7, "disagree": 0, "too_close_to_tell": 3}, "mean_difference": -0.014, "mean_absolute_difference_as_percent_of_the_mean_size": 0.0, "mean_absolute_difference_in_changes_between_members_as_percent_of_their_mean_size": 5.5}, "PBEsol against r²SCAN": {"on_each_member's_sign": {"agree": 5, "disagree": 0}, "on_each_pair's_order": {"agree": 7, "disagree": 0, "too_close_to_tell": 3}, "mean_difference": -0.04, "mean_absolute_difference_as_percent_of_the_mean_size": 0.0, "mean_absolute_difference_in_changes_between_members_as_percent_of_their_mean_size": 21.1}}}, {"quantity": "shift from free RuCp2's Ru bonded to 10 C, in eV", "methods_and_checks": ["Plane-wave PAW DFT in VASP 6.6.1, as the difference of total energies with and without a core hole, corrected on a surface for the hole's periodic images. Each functional takes the same structure, which r²SCAN+rVV10 in our DFT code relaxed, mostly from a learned potential's proposal. Each element's binding energies are tied to one measured line, so the functionals' agreement on their size shows little, and it's their changes between members that test them. The runs have a frozen core, and on our test molecules r²SCAN's 2p shifts of Al, Si, P and S were on average 6 to 7% larger than all-electron PySCF's, by up to 0.6 eV, and some metals' were off by as large a share or more. A small shift whose initial- and final-state parts nearly cancel can be off by a larger one. A member with unlike atoms of an element gives the sort that its note names. Unless the quantity names an element, that atom can be of another element from one member to the next, as the one that binds comes first. Outside metals each face has its own zero, its vacuum level, so a change of binding energy between faces includes that of their potentials, and spectra wouldn't show it as it stands. Members can differ in their site and coverage, and their own records have the known errors."], "members": [{"member": "bare Co(0001)", "note": "3d5/2 of Ru in RuCp2, bonded to 6 C, and to 4 Co of the surface; counted from free RuCp2's Ru bonded to 10 C; its own record has a doubt; its sort is unchecked against measurements", "r²SCAN": -1.1, "RPBE": -1.22, "PBEsol": -0.95}, {"member": "bare Ru(0001)", "note": "3d5/2 of Ru in RuCp2, bonded to H and 6 C, and to 3 Ru of the surface; counted from free RuCp2's Ru bonded to 10 C; its own record has a doubt; its sort is unchecked against measurements", "r²SCAN": -0.81, "RPBE": -0.91, "PBEsol": -0.66}, {"member": "Ru(0001), with a quarter layer of O in hcp hollows (2×2)", "note": "3d5/2 of Ru in RuCp2, bonded to 10 C; counted from free RuCp2's Ru bonded to 10 C; its sort is unchecked against measurements", "r²SCAN": -0.32, "RPBE": -0.43, "PBEsol": -0.32}, {"member": "bare Mo(110)", "note": "3d5/2 of Ru in RuCp2, bonded to 6 C, and to 4 Mo of the surface; counted from free RuCp2's Ru bonded to 10 C; its own record has a doubt; its sort is unchecked against measurements", "r²SCAN": -1.37, "RPBE": -1.45, "PBEsol": -1.22}, {"member": "bare W(110)", "note": "3d5/2 of Ru in RuCp2, bonded to 6 C, and to 4 W of the surface; counted from free RuCp2's Ru bonded to 10 C; its own record has a doubt; its sort is unchecked against measurements", "r²SCAN": -1.04, "RPBE": -1.17, "PBEsol": -1.01}, {"member": "hydroxylated α-Al₂O₃(0001), with 15.3 bridging OH per nm²", "note": "3d5/2 of Ru in RuCp2 (which has no bond to the surface), bonded to 10 C; counted from free RuCp2's Ru bonded to 10 C; its sort is unchecked against measurements", "r²SCAN": -0.83, "HSE06": -0.85, "PBEsol": -0.87}, {"member": "hydroxylated monoclinic HfO₂(-111), with 2.3 terminal OH and 2.3 bridging OH per nm²", "note": "3d5/2 of Ru in RuCp2, bonded to 10 C; counted from free RuCp2's Ru bonded to 10 C; its sort is unchecked against measurements", "r²SCAN": -0.28, "HSE06": -0.28, "PBEsol": -0.36}, {"member": "amorphous SiO₂ with 4.1 OH per nm²", "note": "3d5/2 of Ru in RuCp2 (which has no bond to the surface), bonded to 10 C; counted from free RuCp2's Ru bonded to 10 C; its sort is unchecked against measurements", "r²SCAN": 0.27, "HSE06": 0.26, "PBEsol": 0.24}, {"member": "α-cristobalite SiO₂(101) with 4.9 single silanols per nm²", "note": "3d5/2 of Ru in RuCp2 (which has no bond to the surface), bonded to 10 C; counted from free RuCp2's Ru bonded to 10 C; its sort is unchecked against measurements", "r²SCAN": 0.18, "HSE06": 0.17, "PBEsol": 0.15}], "agreement": {"margin": 0.1, "all methods": {"on_each_member's_sign": {"agree": 9, "disagree": 0}, "on_each_pair's_order": {"agree": 31, "disagree": 0, "too_close_to_tell": 5}}, "PBEsol against r²SCAN": {"on_each_member's_sign": {"agree": 9, "disagree": 0}, "on_each_pair's_order": {"agree": 31, "disagree": 0, "too_close_to_tell": 5}, "mean_difference": 0.0333, "mean_absolute_difference_as_percent_of_the_mean_size": 10.6, "mean_absolute_difference_in_changes_between_members_as_percent_of_their_mean_size": 15.4}, "RPBE against r²SCAN": {"on_each_member's_sign": {"agree": 5, "disagree": 0}, "on_each_pair's_order": {"agree": 9, "disagree": 0, "too_close_to_tell": 1}, "mean_difference": -0.108, "mean_absolute_difference_as_percent_of_the_mean_size": 11.6, "mean_absolute_difference_in_changes_between_members_as_percent_of_their_mean_size": 5.0}, "HSE06 against r²SCAN": {"on_each_member's_sign": {"agree": 4, "disagree": 0}, "on_each_pair's_order": {"agree": 5, "disagree": 0, "too_close_to_tell": 1}, "mean_difference": -0.01, "mean_absolute_difference_as_percent_of_the_mean_size": 2.6, "mean_absolute_difference_in_changes_between_members_as_percent_of_their_mean_size": 1.6}}}, {"quantity": "C 1s binding energy from the Fermi level, in eV", "methods_and_checks": ["Plane-wave PAW DFT in VASP 6.6.1, as the difference of total energies with and without a core hole, corrected on a surface for the hole's periodic images. Each functional takes the same structure, which r²SCAN+rVV10 in our DFT code relaxed, mostly from a learned potential's proposal. Each element's binding energies are tied to one measured line, so the functionals' agreement on their size shows little, and it's their changes between members that test them. The runs have a frozen core, and on our test molecules r²SCAN's 2p shifts of Al, Si, P and S were on average 6 to 7% larger than all-electron PySCF's, by up to 0.6 eV, and some metals' were off by as large a share or more. A small shift whose initial- and final-state parts nearly cancel can be off by a larger one. A member with unlike atoms of an element gives the sort that its note names. Unless the quantity names an element, that atom can be of another element from one member to the next, as the one that binds comes first. Outside metals each face has its own zero, its vacuum level, so a change of binding energy between faces includes that of their potentials, and spectra wouldn't show it as it stands. Members can differ in their site and coverage, and their own records have the known errors."], "members": [{"member": "bare Co(0001)", "note": "1s of C in RuCp2, bonded to H and 2 C, and to Co of the surface; its own record has a doubt; its sort is unchecked against measurements", "r²SCAN": 283.84, "RPBE": 283.87, "PBEsol": 283.98}, {"member": "bare Ru(0001)", "note": "1s of C in RuCp2, bonded to H, 2 C and Ru, and to Ru of the surface; its own record has a doubt; its sort is unchecked against measurements", "r²SCAN": 284.26, "RPBE": 284.31, "PBEsol": 284.44}, {"member": "Ru(0001), with a quarter layer of O in hcp hollows (2×2)", "note": "1s of C in RuCp2, bonded to H, 2 C and Ru, and to Ru of the surface; its sort is unchecked against measurements", "r²SCAN": 284.5, "RPBE": 284.56, "PBEsol": 284.62}, {"member": "bare Mo(110)", "note": "1s of C in RuCp2, bonded to H and 2 C, and to 2 Mo of the surface; its own record has a doubt; its sort is unchecked against measurements", "r²SCAN": 284.11, "RPBE": 284.18, "PBEsol": 284.31}, {"member": "bare W(110)", "note": "1s of C in RuCp2, bonded to H and 2 C, and to 2 W of the surface; its own record has a doubt; its sort is unchecked against measurements", "r²SCAN": 284.4, "RPBE": 284.46, "PBEsol": 284.58}], "agreement": {"margin": 0.1, "all methods": {"on_each_member's_sign": {"agree": 5, "disagree": 0}, "on_each_pair's_order": {"agree": 9, "disagree": 0, "too_close_to_tell": 1}}, "RPBE against r²SCAN": {"on_each_member's_sign": {"agree": 5, "disagree": 0}, "on_each_pair's_order": {"agree": 9, "disagree": 0, "too_close_to_tell": 1}, "mean_difference": 0.054, "mean_absolute_difference_as_percent_of_the_mean_size": 0.0, "mean_absolute_difference_in_changes_between_members_as_percent_of_their_mean_size": 5.6}, "PBEsol against r²SCAN": {"on_each_member's_sign": {"agree": 5, "disagree": 0}, "on_each_pair's_order": {"agree": 9, "disagree": 0, "too_close_to_tell": 1}, "mean_difference": 0.164, "mean_absolute_difference_as_percent_of_the_mean_size": 0.1, "mean_absolute_difference_in_changes_between_members_as_percent_of_their_mean_size": 12.4}}}, {"quantity": "shift from free RuCp2's C bonded to H, 2 C and Ru, in eV", "methods_and_checks": ["Plane-wave PAW DFT in VASP 6.6.1, as the difference of total energies with and without a core hole, corrected on a surface for the hole's periodic images. Each functional takes the same structure, which r²SCAN+rVV10 in our DFT code relaxed, mostly from a learned potential's proposal. Each element's binding energies are tied to one measured line, so the functionals' agreement on their size shows little, and it's their changes between members that test them. The runs have a frozen core, and on our test molecules r²SCAN's 2p shifts of Al, Si, P and S were on average 6 to 7% larger than all-electron PySCF's, by up to 0.6 eV, and some metals' were off by as large a share or more. A small shift whose initial- and final-state parts nearly cancel can be off by a larger one. A member with unlike atoms of an element gives the sort that its note names. Unless the quantity names an element, that atom can be of another element from one member to the next, as the one that binds comes first. Outside metals each face has its own zero, its vacuum level, so a change of binding energy between faces includes that of their potentials, and spectra wouldn't show it as it stands. Members can differ in their site and coverage, and their own records have the known errors."], "members": [{"member": "bare Co(0001)", "note": "1s of C in RuCp2, bonded to H and 2 C, and to Co of the surface; counted from free RuCp2's C bonded to H, 2 C and Ru; its own record has a doubt; its sort is unchecked against measurements", "r²SCAN": -1.23, "RPBE": -1.37, "PBEsol": -1.14}, {"member": "bare Ru(0001)", "note": "1s of C in RuCp2, bonded to H, 2 C and Ru, and to Ru of the surface; counted from free RuCp2's C bonded to H, 2 C and Ru; its own record has a doubt; its sort is unchecked against measurements", "r²SCAN": -0.78, "RPBE": -0.84, "PBEsol": -0.61}, {"member": "Ru(0001), with a quarter layer of O in hcp hollows (2×2)", "note": "1s of C in RuCp2, bonded to H, 2 C and Ru, and to Ru of the surface; counted from free RuCp2's C bonded to H, 2 C and Ru; its sort is unchecked against measurements", "r²SCAN": -0.37, "RPBE": -0.44, "PBEsol": -0.3}, {"member": "bare Mo(110)", "note": "1s of C in RuCp2, bonded to H and 2 C, and to 2 Mo of the surface; counted from free RuCp2's C bonded to H, 2 C and Ru; its own record has a doubt; its sort is unchecked against measurements", "r²SCAN": -1.34, "RPBE": -1.39, "PBEsol": -1.16}, {"member": "bare W(110)", "note": "1s of C in RuCp2, bonded to H and 2 C, and to 2 W of the surface; counted from free RuCp2's C bonded to H, 2 C and Ru; its own record has a doubt; its sort is unchecked against measurements", "r²SCAN": -0.77, "RPBE": -0.88, "PBEsol": -0.72}, {"member": "hydroxylated α-Al₂O₃(0001), with 15.3 bridging OH per nm²", "note": "1s of C in RuCp2 (which has no bond to the surface), bonded to H, 2 C and Ru; counted from free RuCp2's C bonded to H, 2 C and Ru; its sort is unchecked against measurements", "r²SCAN": -0.87, "HSE06": -0.88, "PBEsol": -0.9}, {"member": "hydroxylated monoclinic HfO₂(-111), with 2.3 terminal OH and 2.3 bridging OH per nm²", "note": "1s of C in RuCp2, bonded to H, 2 C and Ru, and to Hf of the surface; counted from free RuCp2's C bonded to H, 2 C and Ru; its sort is unchecked against measurements", "r²SCAN": -0.38, "HSE06": -0.38, "PBEsol": -0.44}, {"member": "amorphous SiO₂ with 4.1 OH per nm²", "note": "1s of C in RuCp2 (which has no bond to the surface), bonded to H, 2 C and Ru; counted from free RuCp2's C bonded to H, 2 C and Ru; its sort is unchecked against measurements", "r²SCAN": 0.2, "HSE06": 0.19, "PBEsol": 0.16}, {"member": "α-cristobalite SiO₂(101) with 4.9 single silanols per nm²", "note": "1s of C in RuCp2 (which has no bond to the surface), bonded to H, 2 C and Ru; counted from free RuCp2's C bonded to H, 2 C and Ru; its sort is unchecked against measurements", "r²SCAN": 0.14, "HSE06": 0.12, "PBEsol": 0.11}], "agreement": {"margin": 0.1, "all methods": {"on_each_member's_sign": {"agree": 9, "disagree": 0}, "on_each_pair's_order": {"agree": 30, "disagree": 0, "too_close_to_tell": 6}}, "PBEsol against r²SCAN": {"on_each_member's_sign": {"agree": 9, "disagree": 0}, "on_each_pair's_order": {"agree": 30, "disagree": 0, "too_close_to_tell": 6}, "mean_difference": 0.0444, "mean_absolute_difference_as_percent_of_the_mean_size": 11.8, "mean_absolute_difference_in_changes_between_members_as_percent_of_their_mean_size": 16.5}, "RPBE against r²SCAN": {"on_each_member's_sign": {"agree": 5, "disagree": 0}, "on_each_pair's_order": {"agree": 8, "disagree": 0, "too_close_to_tell": 2}, "mean_difference": -0.086, "mean_absolute_difference_as_percent_of_the_mean_size": 9.6, "mean_absolute_difference_in_changes_between_members_as_percent_of_their_mean_size": 9.6}, "HSE06 against r²SCAN": {"on_each_member's_sign": {"agree": 4, "disagree": 0}, "on_each_pair's_order": {"agree": 5, "disagree": 0, "too_close_to_tell": 1}, "mean_difference": -0.01, "mean_absolute_difference_as_percent_of_the_mean_size": 2.5, "mean_absolute_difference_in_changes_between_members_as_percent_of_their_mean_size": 1.6}}}, {"quantity": "shift from the substrate's own line, of a surface atom that the species has changed, in eV", "methods_and_checks": ["Plane-wave PAW DFT in VASP 6.6.1, as the difference of total energies with and without a core hole, corrected on a surface for the hole's periodic images. Each functional takes the same structure, which r²SCAN+rVV10 in our DFT code relaxed, mostly from a learned potential's proposal. Each element's binding energies are tied to one measured line, so the functionals' agreement on their size shows little, and it's their changes between members that test them. The runs have a frozen core, and on our test molecules r²SCAN's 2p shifts of Al, Si, P and S were on average 6 to 7% larger than all-electron PySCF's, by up to 0.6 eV, and some metals' were off by as large a share or more. A small shift whose initial- and final-state parts nearly cancel can be off by a larger one. A member with unlike atoms of an element gives the sort that its note names. Unless the quantity names an element, that atom can be of another element from one member to the next, as the one that binds comes first. Outside metals each face has its own zero, its vacuum level, so a change of binding energy between faces includes that of their potentials, and spectra wouldn't show it as it stands. Members can differ in their site and coverage, and their own records have the known errors."], "members": [{"member": "bare Co(0001)", "note": "2p3/2 of surface Co bonded to 9 Co, and to 2 C of the species; its own record has a doubt; its sort is unchecked against measurements", "r²SCAN": -0.14, "RPBE": -0.14, "PBEsol": -0.15}, {"member": "bare Ru(0001)", "note": "3d5/2 of surface Ru bonded to 9 Ru, and to C and Ru of the species; its own record has a doubt; its sort is unchecked against measurements", "r²SCAN": -0.16, "RPBE": -0.14, "PBEsol": -0.13}, {"member": "Ru(0001), with a quarter layer of O in hcp hollows (2×2)", "note": "3d5/2 of surface Ru bonded to H and 9 Ru, and to C of the species; its sort is unchecked against measurements", "r²SCAN": -0.4, "RPBE": -0.37, "PBEsol": -0.34}, {"member": "bare Mo(110)", "note": "3d5/2 of surface Mo bonded to 10 Mo, and to 3 C of the species; its own record has a doubt; its sort is unchecked against measurements", "r²SCAN": -0.2, "RPBE": -0.2, "PBEsol": -0.2}, {"member": "bare W(110)", "note": "4f7/2 of surface W bonded to 10 W, and to 2 C of the species; its own record has a doubt; its sort is unchecked against measurements", "r²SCAN": -0.32, "RPBE": -0.3, "PBEsol": -0.3}, {"member": "hydroxylated monoclinic HfO₂(-111), with 2.3 terminal OH and 2.3 bridging OH per nm²", "note": "4f7/2 of surface Hf bonded to 6 O, and to C of the species; its own record has a doubt; its sort is unchecked against measurements. Its energy was slow to settle, probably as electrons drifted into a level that the hole pulls down, so every functional's value may include some or all of that transfer.", "HSE06": 0.29, "PBEsol": 0.2}]}, {"quantity": "Ru 3d5/2 binding energy from the clean face's vacuum level, in eV", "methods_and_checks": ["Plane-wave PAW DFT in VASP 6.6.1, as the difference of total energies with and without a core hole, corrected on a surface for the hole's periodic images. Each functional takes the same structure, which r²SCAN+rVV10 in our DFT code relaxed, mostly from a learned potential's proposal. Each element's binding energies are tied to one measured line, so the functionals' agreement on their size shows little, and it's their changes between members that test them. The runs have a frozen core, and on our test molecules r²SCAN's 2p shifts of Al, Si, P and S were on average 6 to 7% larger than all-electron PySCF's, by up to 0.6 eV, and some metals' were off by as large a share or more. A small shift whose initial- and final-state parts nearly cancel can be off by a larger one. A member with unlike atoms of an element gives the sort that its note names. Unless the quantity names an element, that atom can be of another element from one member to the next, as the one that binds comes first. Outside metals each face has its own zero, its vacuum level, so a change of binding energy between faces includes that of their potentials, and spectra wouldn't show it as it stands. Members can differ in their site and coverage, and their own records have the known errors."], "members": [{"member": "hydroxylated α-Al₂O₃(0001), with 15.3 bridging OH per nm²", "note": "3d5/2 of Ru in RuCp2 (which has no bond to the surface), bonded to 10 C; its sort is unchecked against measurements", "r²SCAN": 284.94, "HSE06": 284.92, "PBEsol": 284.85}, {"member": "hydroxylated monoclinic HfO₂(-111), with 2.3 terminal OH and 2.3 bridging OH per nm²", "note": "3d5/2 of Ru in RuCp2, bonded to 10 C; its sort is unchecked against measurements", "r²SCAN": 285.48, "HSE06": 285.49, "PBEsol": 285.36}, {"member": "amorphous SiO₂ with 4.1 OH per nm²", "note": "3d5/2 of Ru in RuCp2 (which has no bond to the surface), bonded to 10 C; its sort is unchecked against measurements", "r²SCAN": 286.03, "HSE06": 286.02, "PBEsol": 285.95}, {"member": "α-cristobalite SiO₂(101) with 4.9 single silanols per nm²", "note": "3d5/2 of Ru in RuCp2 (which has no bond to the surface), bonded to 10 C; its sort is unchecked against measurements", "r²SCAN": 285.95, "HSE06": 285.94, "PBEsol": 285.87}], "agreement": {"margin": 0.1, "all methods": {"on_each_member's_sign": {"agree": 4, "disagree": 0}, "on_each_pair's_order": {"agree": 5, "disagree": 0, "too_close_to_tell": 1}}, "HSE06 against r²SCAN": {"on_each_member's_sign": {"agree": 4, "disagree": 0}, "on_each_pair's_order": {"agree": 5, "disagree": 0, "too_close_to_tell": 1}, "mean_difference": -0.0075, "mean_absolute_difference_as_percent_of_the_mean_size": 0.0, "mean_absolute_difference_in_changes_between_members_as_percent_of_their_mean_size": 2.4}, "PBEsol against r²SCAN": {"on_each_member's_sign": {"agree": 4, "disagree": 0}, "on_each_pair's_order": {"agree": 5, "disagree": 0, "too_close_to_tell": 1}, "mean_difference": -0.0925, "mean_absolute_difference_as_percent_of_the_mean_size": 0.0, "mean_absolute_difference_in_changes_between_members_as_percent_of_their_mean_size": 3.5}}}, {"quantity": "C 1s binding energy from the clean face's vacuum level, in eV", "methods_and_checks": ["Plane-wave PAW DFT in VASP 6.6.1, as the difference of total energies with and without a core hole, corrected on a surface for the hole's periodic images. Each functional takes the same structure, which r²SCAN+rVV10 in our DFT code relaxed, mostly from a learned potential's proposal. Each element's binding energies are tied to one measured line, so the functionals' agreement on their size shows little, and it's their changes between members that test them. The runs have a frozen core, and on our test molecules r²SCAN's 2p shifts of Al, Si, P and S were on average 6 to 7% larger than all-electron PySCF's, by up to 0.6 eV, and some metals' were off by as large a share or more. A small shift whose initial- and final-state parts nearly cancel can be off by a larger one. A member with unlike atoms of an element gives the sort that its note names. Unless the quantity names an element, that atom can be of another element from one member to the next, as the one that binds comes first. Outside metals each face has its own zero, its vacuum level, so a change of binding energy between faces includes that of their potentials, and spectra wouldn't show it as it stands. Members can differ in their site and coverage, and their own records have the known errors."], "members": [{"member": "hydroxylated α-Al₂O₃(0001), with 15.3 bridging OH per nm²", "note": "1s of C in RuCp2 (which has no bond to the surface), bonded to H, 2 C and Ru; its sort is unchecked against measurements", "r²SCAN": 289.22, "HSE06": 289.29, "PBEsol": 289.32}, {"member": "hydroxylated monoclinic HfO₂(-111), with 2.3 terminal OH and 2.3 bridging OH per nm²", "note": "1s of C in RuCp2, bonded to H, 2 C and Ru, and to Hf of the surface; its sort is unchecked against measurements", "r²SCAN": 289.7, "HSE06": 289.79, "PBEsol": 289.77}, {"member": "amorphous SiO₂ with 4.1 OH per nm²", "note": "1s of C in RuCp2 (which has no bond to the surface), bonded to H, 2 C and Ru; its sort is unchecked against measurements", "r²SCAN": 290.28, "HSE06": 290.36, "PBEsol": 290.38}, {"member": "α-cristobalite SiO₂(101) with 4.9 single silanols per nm²", "note": "1s of C in RuCp2 (which has no bond to the surface), bonded to H, 2 C and Ru; its sort is unchecked against measurements", "r²SCAN": 290.22, "HSE06": 290.29, "PBEsol": 290.32}], "agreement": {"margin": 0.1, "all methods": {"on_each_member's_sign": {"agree": 4, "disagree": 0}, "on_each_pair's_order": {"agree": 5, "disagree": 0, "too_close_to_tell": 1}}, "HSE06 against r²SCAN": {"on_each_member's_sign": {"agree": 4, "disagree": 0}, "on_each_pair's_order": {"agree": 5, "disagree": 0, "too_close_to_tell": 1}, "mean_difference": 0.0775, "mean_absolute_difference_as_percent_of_the_mean_size": 0.0, "mean_absolute_difference_in_changes_between_members_as_percent_of_their_mean_size": 1.9}, "PBEsol against r²SCAN": {"on_each_member's_sign": {"agree": 4, "disagree": 0}, "on_each_pair's_order": {"agree": 5, "disagree": 0, "too_close_to_tell": 1}, "mean_difference": 0.0925, "mean_absolute_difference_as_percent_of_the_mean_size": 0.0, "mean_absolute_difference_in_changes_between_members_as_percent_of_their_mean_size": 2.4}}}]}